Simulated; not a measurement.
{"formula": "K3Ce2ScSe6", "space_group": "C2/m", "property": "Bader charges", "method": {"name": "r²SCAN+rVV10, with Bader's analysis of the density", "program": "our DFT code", "known_error": "In our tests on over 100 crystals, our DFT code's and VASP's mean charges of an element differed by 0.01 e in the median, and by about 0.3 e at most, in perchlorates, where our DFT code's match a calculation with all the electrons."}, "notes": ["A Bader charge is not an oxidation state: in a salt it's usually smaller, and in an alloy it also counts how the atoms share the space.", "Our own script averages the atoms' charges, and gives any maximum of the density on a bond between two like atoms of a non-metal or metalloid to those atoms.", "The remaining notes are on the crystal's structure and ground state.", "r²SCAN leaves the 4f electron of trivalent Ce at the Fermi level, which can make an insulator a metal. A partly filled 4f shell has several states in r²SCAN, and a calculation can end in one that is up to 0.1 eV per atom above the lowest.", "r²SCAN+rVV10 can choose the wrong magnetic order, or give one to a crystal that really has none."], "caution": "The crystal's structure or ground state is in some doubt; see the notes after the results.", "values": {"mean_charges_e": {"K": 0.8, "Ce": 1.81, "Sc": 1.84, "Se": -1.31}, "mean_basin_volumes_Å3": {"K": 21.5, "Ce": 21.3, "Sc": 11.3, "Se": 38.9}}, "structure": {"cell": {"a": 7.346, "b": 12.726, "c": 7.926, "beta": 108.08}, "sites": [["K", "2a", 0, 0, 0], ["K", "4g", 0, 0.3296, 0], ["Ce", "4h", 0, 0.1662, 0.5], ["Sc", "2d", 0, 0.5, 0.5], ["Se", "4i", 0.2573, 0, 0.7082], ["Se", "8j", 0.2256, 0.3435, 0.7075]], "relaxed_in": "r²SCAN+rVV10", "starting_structure": "a calculated one from the Alexandria database"}, "ground_state": {"method": "r²SCAN+rVV10", "program": "our DFT code", "energy_above_hull_meV_per_atom": 20, "magnetic_order": "antiferromagnetic", "kind_of_order_is_decided_in_this_method": false}, "notes_on_the_results": {"notes": ["The remaining notes are on the crystal's structure and ground state.", "The magnetic order is undecided, since the lowest states are too close to rank with confidence.", "The gap depends on the order: in r²SCAN+rVV10 and on the same k-points, another state, with a net moment of 2.0 μB per formula unit, has a gap that is 0.08 eV narrower.", "Beside the open 4f shell of trivalent Ce, the gap in r²SCAN+rVV10 usually opens at the 4f levels, and one of this size was typically a third of HSE06's in our tests."]}, "run_times": {"this_property": ["Our DFT code, r²SCAN+rVV10 single point with Bader charges (12 atoms, 108 k-points, spin-polarised): 2.0 min on 16 vCPUs (Intel Xeon)."]}}